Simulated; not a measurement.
{"formula": "YIn", "space_group": "Cmcm", "property": "magnetic ordering temperature, exchange couplings and magnons", "method": {"name": "r²SCAN linear response, with a classical Monte Carlo", "program": "The DFT code and UppASD 6.0.2"}, "notes": ["The spins are turned slightly, with all the electrons free to relax, and the energy is mapped on E = −Σ J e·e over pairs of unit vectors, so a positive J favours parallel spins.", "The Curie–Weiss temperature is much rougher than an ordering temperature, and can have the wrong sign where couplings compete.", "A coupling's neighbours are the number of such pairs that an atom of its first site has, on average."], "caution": "Some of these results are doubtful; see the notes after them.", "values": {"curie_temperature_K": 46, "mean_field_temperature_K": 50, "curie_weiss_temperature_K": 50, "model_keeps_the_order": true, "magnon_bandwidth_meV": 155, "spin_wave_stiffness_meV_Å2": 968, "exchange_stiffness_pJ_per_m": 1.4, "mean_spins_with_what_they_induce_μB": {"Y": 0.21}, "chief_couplings": [{"pair": "Y–Y", "distance_Å": 3.82, "neighbours": 2, "J_meV": 0.59}, {"pair": "Y–Y", "distance_Å": 4.07, "neighbours": 4, "J_meV": 0.77}, {"pair": "Y–Y", "distance_Å": 4.36, "neighbours": 2, "J_meV": 0.29}, {"pair": "Y–Y", "distance_Å": 4.55, "neighbours": 2, "J_meV": 0.53}, {"pair": "Y–Y", "distance_Å": 6.15, "neighbours": 4, "J_meV": 0.2}, {"pair": "Y–Y", "distance_Å": 7.25, "neighbours": 2, "J_meV": 0.29}, {"pair": "Y–Y", "distance_Å": 7.54, "neighbours": 8, "J_meV": 0.17}]}, "structure": {"cell": {"a": 4.546, "b": 11.43, "c": 4.36}, "sites": [["Y", "4c", 0, 0.137, 0.25], ["In", "4c", 0, 0.4163, 0.25]], "relaxed_in": "r²SCAN", "starting_structure": "a calculated one from the Alexandria database"}, "ground_state": {"method": "r²SCAN", "program": "dft", "energy_above_hull_meV_per_atom": 0, "magnetic_order": "ferromagnetic", "kind_of_order_is_decided_in_this_method": false}, "notes_on_the_results": {"notes": ["No d or f shell in it has a moment of over 0.25 μB, so the model takes the atoms with the largest moments for its spins. Such moments needn't act as rigid spins, so its temperatures may be far off.", "In this calculation it is a metal.", "All of one atom's couplings add up to: Y +12.8 meV. The model fades them out between 12 and 24 Å, and each sum is of the faded ones, though the chief couplings are given whole. Couplings that aren't listed change these sums markedly.", "In the model this order is stable against every small turn, so no spiral, canting or other order lies lower.", "Moments this small change their size as they turn, which the model leaves out, so the temperatures may be wrong by a factor of two or more.", "The magnons are from linear spin-wave theory without anisotropy. Their stiffness is the geometric mean of three principal values that run from 810 to 1100 meV Å². The higher magnons would be broadened by the electrons' spin flips. The model holds these small moments at a fixed size, so its magnons may be far off.", "The response is on a k-mesh of 864 points, with a smearing of 0.1 eV.", "A metal's distant couplings converge slowly. In our test on 142 metals of up to 16 atoms, by the force theorem, a k-mesh 1.5 times as fine, with the couplings faded out by 36 Å, changed the mean-field temperature by a median 1%. It changed those stiffnesses and magnon speeds that we would give as values by a median 3%, and one in ten by over 14%, and it reversed the order's stability against small turns in 9 of the metals.", "The remaining notes are on the crystal's structure and ground state.", "The magnetic order is undecided, since the lowest states are too close to rank with confidence. DFT often gives a metal weak moments that the real one lacks, so this one's may not be real."]}, "run_times": {"this_property": ["r²SCAN single point (4 atoms, 120 k-points, spin-polarised, light settings): 6 s on 4 vCPUs (AMD EPYC).", "r²SCAN single point with exchange couplings (4 atoms, 864 k-points, spin-polarised): 11 min on 8 vCPUs (Intel Xeon).", "UppASD, classical Heisenberg Monte Carlo temperature scan with the model's ground state and spin waves (2 spins and 1,010 couplings per cell, supercells of some thousands of spins): 7.7 min on 2 vCPUs (AMD EPYC).", "Together these used 1.7 vCPU-hours."]}}